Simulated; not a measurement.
{"material": "amorphous Si₀.₉Sn₀.₁O₂ on monolayer MoSe₂", "family": "amorphous insulators on monolayer channels", "design": {"channel": "MoSe2", "host": "Si", "guest": "Sn", "share": 0.1, "nitrogen": 0}, "what": "one periodic stack of amorphous Si₀.₉Sn₀.₁O₂ and monolayer MoSe₂, with two interfaces", "formula": "Mo12Sn5H8O96Se24Si41", "method": "A stack is periodic, with one perfect trigonal prismatic sheet of 12 formula units between the two faces of a film of the insulator. The film was melted and quenched alone by the learned potential PET-MAD, with every mass set to 25 u, and four hydrogens on each face, which extra anions balance (two H₂O in an oxide). Restraints kept it within 21 Å, the anions apart, and each hydrogen on an anion near its face. That potential, with D3's dispersion, laid the sheet on the film and set the stack's height. Then r²SCAN+rVV10 relaxed its atoms for up to about eight steps at Γ, and r²SCAN at one other k-point lined up the sheet and the film's middle by the potentials at their atoms. The insulator's edges are medians over 6 cells of the glass alone, which PET-MAD quenched and r²SCAN relaxed. They are from PBE0 with 1/ε∞ of exact exchange, in one snapshot of PET-MAD's zero-point and 300 K vibrations. The sheet is cut from the 2H crystal, as r²SCAN+rVV10 relaxes that. Its edges are the free sheet's in HSE06, each moved as spin–orbit coupling moves r²SCAN's. The code is our DFT code, but for the crystal, the spin–orbit shifts and the glass's ε∞, which are VASP's.", "check_against_measurements": {"summary": "This method failed its check, against 20 barriers for holes by photoemission on MoS₂ and WS₂ of one or more layers. A change of insulator was 1.31 eV off (root mean square), where 0.5 was allowed and predicting no change gives 1.28. The values were 1.0 eV off, and the worst, one each of TiO₂ and ZnO, 2.5 eV. Three changes of channel on silica were 0.95 eV off, against 0.57. Six conduction edges by internal photoemission were from 0.4 eV too low to 1.4 eV too high. These figures are from before hydrogen was tethered to the anions in the melt. The channel's gap, which the barrier for electrons subtracts, is unchecked, as are the density, the permittivity and the bonds.", "properties": {}}, "caveats": ["The barriers rest on the dipoles of the film's faces, which the potential and the assumed amount of hydrogen set, and the standard errors leave that out. The potential feels no long-range field, and nothing keeps a film unpolarised. So a stack's barriers are for the film's middle, between faces whose own can differ by 2 eV. An insulator that is grown on a sheet may meet it quite differently, and its screening of the sheet's gap isn't included.", "A stack has a gap if r²SCAN gives it over 0.3 eV at its one k-point. The others are averaged in, and the mean is unsound if they are the majority.", "By our own rule, a cell is partly crystallised if its cations' strongest Bragg peak is over half a perfect crystal's. Glassy ones have 0.15 to 0.4 of it, and some lie between.", "The hybrid's gaps of these glasses can miss those of real films by about 2 eV either way. Silica's is 9.9 eV against a measured 8.9 (Afanas'ev and Stesmans, 2000).", "The quick quench leaves defects in some films, such as molecules of water, or silicon with under four anions."], "this_stack": {"electron_barrier_ev": 3.255, "hole_barrier_ev": 4.466, "r2scan_gap_at_one_k_point_ev": 1.827}, "mean_of_all_stacks": {"electron_barrier_ev": null, "hole_barrier_ev": null, "percent_with_a_gap": 43.75}, "partly_crystallised": false, "strongest_bragg_peak_of_the_cations": 0.192, "closest_pair_across_without_hydrogen": {"atoms": "Se–O", "angstrom": 3.02}, "hydrogens_on_no_anion": 0, "oxygens_with_two_or_more_hydrogens": 0, "silicons_with_under_four_anions": 0, "quench_ps": 13.8, "structure_from_learned_potential": {"lattice_angstrom": [[11.46, 0.0, 0.0], [-5.73, 9.924, 0.0], [0.0, 0.0, 28.932]], "sites_fractional": [["Mo", 0.1639, 0.6764, 0.0605], ["Se", 0.8317, 0.3426, 0.0042], ["Se", 0.8303, 0.3429, 0.117], ["Mo", 0.3291, 0.0088, 0.0603], ["Se", 0.9971, 0.6766, 0.0031], ["Se", 0.9966, 0.6768, 0.1176], ["Mo", 0.1639, 0.1767, 0.0605], ["Se", 0.8306, 0.844, 0.0029], ["Se", 0.8292, 0.8422, 0.1172], ["Mo", 0.3307, 0.5102, 0.0606], ["Se", 0.9973, 0.1767, 0.0033], ["Se", 0.9968, 0.1763, 0.1175], ["Mo", 0.4969, 0.8425, 0.0602], ["Se", 0.164, 0.5097, 0.0033], ["Se", 0.1646, 0.5106, 0.1179], ["Mo", 0.4963, 0.343, 0.0602], ["Se", 0.1634, 0.0101, 0.003], ["Se", 0.1629, 0.0096, 0.1177], ["Mo", 0.6627, 0.6773, 0.0599], ["Se", 0.3302, 0.3433, 0.0031], ["Se", 0.331, 0.3434, 0.1177], ["Mo", 0.83, 0.0096, 0.0604], ["Se", 0.4959, 0.6762, 0.0028], ["Se", 0.4973, 0.677, 0.1176], ["Mo", 0.6626, 0.1752, 0.0604], ["Se", 0.33, 0.8425, 0.0031], ["Se", 0.331, 0.8431, 0.1173], ["Mo", 0.8301, 0.5103, 0.0602], ["Se", 0.4959, 0.1753, 0.0033], ["Se", 0.4954, 0.1752, 0.1172], ["Mo", 0.9968, 0.8435, 0.0603], ["Se", 0.6631, 0.511, 0.0034], ["Se", 0.6631, 0.5113, 0.1168], ["Mo", 0.9986, 0.3435, 0.0608], ["Se", 0.6635, 0.0096, 0.003], ["Se", 0.6629, 0.0092, 0.1176], ["Sn", 0.9075, 0.001, 0.5189], ["O", 0.8459, 0.6763, 0.5956], ["O", 0.2706, 0.0546, 0.2891], ["Si", 0.8037, 0.4321, 0.689], ["Si", 0.832, 0.9609, 0.2589], ["O", 0.4844, 0.416, 0.8704], ["O", 0.2375, 0.5182, 0.7293], ["O", 0.3179, 0.6196, 0.5275], ["O", 0.6017, 0.4807, 0.6253], ["Si", 0.7769, 0.335, 0.793], ["O", 0.5991, 0.6168, 0.3218], ["O", 0.5331, 0.2538, 0.5892], ["O", 0.6008, 0.1941, 0.3785], ["Si", 0.9204, 0.2294, 0.3166], ["O", 0.0834, 0.8737, 0.3485], ["Si", 0.4487, 0.17, 0.3825], ["Si", 0.634, 0.3174, 0.5445], ["O", 0.9712, 0.1283, 0.7689], ["O", 0.6492, 0.3418, 0.202], ["Si", 0.6504, 0.091, 0.3617], ["Si", 0.3781, 0.7794, 0.5159], ["Sn", 0.9771, 0.711, 0.3858], ["O", 0.1606, 0.6448, 0.6718], ["O", 0.2035, 0.6474, 0.2376], ["Si", 0.2121, 0.0277, 0.7553], ["O", 0.0865, 0.6206, 0.7604], ["O", 0.7124, 0.0073, 0.4797], ["O", 0.024, 0.5934, 0.5928], ["O", 0.2509, 0.8223, 0.3034], ["O", 0.5283, 0.8096, 0.6801], ["O", 0.357, 0.7664, 0.8787], ["Si", 0.2012, 0.2682, 0.536], ["Si", 0.1956, 0.5037, 0.4958], ["O", 0.29, 0.3575, 0.5799], ["O", 0.9379, 0.9784, 0.4513], ["O", 0.6833, 0.9357, 0.2457], ["Si", 0.0822, 0.7467, 0.7841], ["O", 0.7888, 0.6706, 0.8734], ["O", 0.3036, 0.262, 0.4992], ["O", 0.3434, 0.0123, 0.371], ["O", 0.8414, 0.6296, 0.3192], ["Si", 0.4693, 0.6355, 0.3298], ["O", 0.4419, 0.9663, 0.8227], ["Sn", 0.6542, 0.0346, 0.5413], ["O", 0.4144, 0.2684, 0.67], ["O", 0.1441, 0.8679, 0.7465], ["O", 0.4283, 0.2576, 0.3427], ["O", 0.8093, 0.8192, 0.2798], ["Si", 0.2346, 0.939, 0.3296], ["O", 0.8753, 0.8948, 0.8223], ["O", 0.6843, 0.7208, 0.6481], ["Si", 0.317, 0.8724, 0.8566], ["O", 0.6612, 0.3141, 0.6688], ["O", 0.2479, 0.7991, 0.5106], ["O", 0.311, 0.3342, 0.7457], ["O", 0.1727, 0.7926, 0.8306], ["Si", 0.8137, 0.8193, 0.4514], ["O", 0.5303, 0.5997, 0.7176], ["Si", 0.9045, 0.5987, 0.5645], ["O", 0.6787, 0.5571, 0.2471], ["O", 0.0807, 0.5443, 0.4897], ["O", 0.1908, 0.097, 0.71], ["O", 0.0713, 0.3241, 0.3354], ["Si", 0.9965, 0.0437, 0.8107], ["O", 0.2962, 0.9639, 0.8952], ["O", 0.7945, 0.8009, 0.5082], ["Si", 0.5532, 0.9086, 0.276], ["O", 0.4058, 0.5677, 0.638], ["O", 0.8912, 0.3303, 0.2851], ["O", 0.1326, 0.3528, 0.5155], ["O", 0.5668, 0.8027, 0.7692], ["O", 0.4628, 0.8152, 0.4675], ["Sn", 0.674, 0.4724, 0.8728], ["O", 0.675, 0.8046, 0.4295], ["O", 0.4289, 0.2155, 0.4328], ["O", 0.4363, 0.887, 0.24], ["O", 0.0029, 0.1525, 0.8499], ["O", 0.6759, 0.3543, 0.9213], ["Si", 0.2027, 0.6383, 0.7242], ["O", 0.7884, 0.4426, 0.8305], ["Si", 0.822, 0.7353, 0.8219], ["O", 0.0852, 0.1164, 0.5471], ["O", 0.1355, 0.0438, 0.8005], ["O", 0.78, 0.4463, 0.5568], ["O", 0.229, 0.2558, 0.2964], ["O", 0.6536, 0.1969, 0.5255], ["Si", 0.063, 0.5294, 0.6352], ["Si", 0.5344, 0.6729, 0.6685], ["Si", 0.4422, 0.3256, 0.4707], ["O", 0.467, 0.4629, 0.4454], ["Si", 0.2757, 0.4416, 0.7685], ["Sn", 0.8423, 0.4478, 0.3204], ["O", 0.1489, 0.378, 0.8034], ["O", 0.8348, 0.714, 0.4208], ["O", 0.9293, 0.9929, 0.2143], ["Si", 0.3662, 0.4936, 0.4156], ["Si", 0.2838, 0.2544, 0.6966], ["O", 0.6239, 0.2096, 0.795], ["O", 0.8105, 0.4029, 0.7427], ["Si", 0.2732, 0.8071, 0.2485], ["O", 0.6781, 0.656, 0.7945], ["O", 0.3728, 0.0948, 0.7644], ["O", 0.283, 0.3667, 0.381], ["O", 0.8843, 0.2878, 0.8073], ["O", 0.4446, 0.6293, 0.3847], ["O", 0.8165, 0.05, 0.5677], ["Si", 0.4948, 0.0702, 0.7796], ["O", 0.2136, 0.315, 0.6644], ["O", 0.4463, 0.3025, 0.252], ["Si", 0.5508, 0.6542, 0.7703], ["O", 0.5968, 0.9664, 0.3965], ["Si", 0.6096, 0.3918, 0.2488], ["O", 0.1031, 0.7491, 0.4368], ["Si", 0.7332, 0.6598, 0.2918], ["O", 0.5459, 0.0096, 0.7381], ["Si", 0.3464, 0.2179, 0.2944], ["Si", 0.6092, 0.895, 0.4427], ["O", 0.4786, 0.8786, 0.5558], ["Si", 0.9992, 0.2478, 0.8071], ["O", 0.9303, 0.7089, 0.7955], ["O", 0.903, 0.0942, 0.2918], ["Si", 0.5476, 0.325, 0.6388], ["Si", 0.4976, 0.8527, 0.7303], ["O", 0.2591, 0.5097, 0.4458], ["O", 0.5935, 0.0354, 0.3101], ["O", 0.2034, 0.8701, 0.2155], ["O", 0.1446, 0.4591, 0.6155], ["Si", 0.2668, 0.4295, 0.6243], ["O", 0.6635, 0.3543, 0.2947], ["O", 0.9754, 0.684, 0.5183], ["O", 0.33, 0.5146, 0.3074], ["O", 0.4117, 0.5475, 0.7972], ["O", 0.5671, 0.3633, 0.5047], ["O", 0.8092, 0.5767, 0.6799], ["O", 0.3366, 0.7765, 0.738], ["Si", 0.74, 0.618, 0.6377], ["O", 0.8139, 0.1814, 0.3596], ["Si", 0.2269, 0.3675, 0.3299], ["O", 0.5017, 0.7762, 0.3076], ["O", 0.9261, 0.4268, 0.6629], ["O", 0.9536, 0.5286, 0.3736], ["Si", 0.1007, 0.6961, 0.4878], ["H", 0.2111, 0.9524, 0.2273], ["H", 0.2097, 0.6193, 0.2068], ["H", 0.992, 0.0867, 0.2089], ["H", 0.743, 0.3728, 0.1966], ["H", 0.3759, 0.0324, 0.9103], ["H", 0.2855, 0.6876, 0.8932], ["H", 0.7401, 0.3276, 0.912], ["H", 0.4627, 0.4652, 0.8478]]}, "structure_after_r2scan": {"lattice_angstrom": [[11.46, 0.0, 0.0], [-5.73, 9.924, 0.0], [0.0, 0.0, 28.932]], "sites_fractional": [["Mo", 0.1444, 0.662, 0.0565], ["Se", 0.8135, 0.3282, 0.9998], ["Se", 0.8124, 0.3296, 0.1131], ["Mo", 0.3103, 0.9946, 0.0566], ["Se", 0.9787, 0.6627, 0.9985], ["Se", 0.9772, 0.6622, 0.1137], ["Mo", 0.1453, 0.162, 0.0563], ["Se", 0.812, 0.83, 0.9982], ["Se", 0.81, 0.8275, 0.1132], ["Mo", 0.3123, 0.4958, 0.0562], ["Se", 0.9788, 0.1624, 0.9989], ["Se", 0.9787, 0.1621, 0.1135], ["Mo", 0.4781, 0.8288, 0.0563], ["Se", 0.1455, 0.4959, 0.999], ["Se", 0.1464, 0.4964, 0.1141], ["Mo", 0.4782, 0.3285, 0.0558], ["Se", 0.1448, 0.9954, 0.9987], ["Se", 0.1437, 0.9949, 0.114], ["Mo", 0.6445, 0.6631, 0.0554], ["Se", 0.3113, 0.3286, 0.9986], ["Se", 0.3126, 0.329, 0.1136], ["Mo", 0.8112, 0.9955, 0.0562], ["Se", 0.4773, 0.6626, 0.9983], ["Se", 0.4789, 0.6625, 0.1136], ["Mo", 0.6439, 0.1613, 0.0565], ["Se", 0.3108, 0.8284, 0.9993], ["Se", 0.3116, 0.8284, 0.1139], ["Mo", 0.8117, 0.4964, 0.0558], ["Se", 0.4765, 0.1598, 0.9992], ["Se", 0.4771, 0.1617, 0.1138], ["Mo", 0.9777, 0.8288, 0.0561], ["Se", 0.6448, 0.4969, 0.9984], ["Se", 0.6446, 0.497, 0.1128], ["Mo", 0.9801, 0.3293, 0.0566], ["Se", 0.6444, 0.9955, 0.9987], ["Se", 0.6446, 0.9951, 0.114], ["Sn", 0.9156, 0.0077, 0.5189], ["O", 0.8553, 0.6832, 0.5982], ["O", 0.2801, 0.0546, 0.2912], ["Si", 0.8119, 0.4392, 0.6919], ["Si", 0.8251, 0.9606, 0.2548], ["O", 0.4897, 0.4153, 0.8659], ["O", 0.2467, 0.5256, 0.7309], ["O", 0.326, 0.6311, 0.5268], ["O", 0.611, 0.4867, 0.6274], ["Si", 0.7862, 0.341, 0.7958], ["O", 0.6026, 0.6181, 0.3205], ["O", 0.5432, 0.2606, 0.5908], ["O", 0.6001, 0.1872, 0.3808], ["Si", 0.9224, 0.2341, 0.3114], ["O", 0.0842, 0.88, 0.35], ["Si", 0.451, 0.1695, 0.3852], ["Si", 0.6411, 0.3269, 0.5455], ["O", 0.9757, 0.1262, 0.7728], ["O", 0.6496, 0.3359, 0.2032], ["Si", 0.6517, 0.0909, 0.3591], ["Si", 0.3834, 0.79, 0.5143], ["Sn", 0.977, 0.7149, 0.3857], ["O", 0.1688, 0.653, 0.6742], ["O", 0.1915, 0.634, 0.2468], ["Si", 0.2207, 0.034, 0.759], ["O", 0.0949, 0.6273, 0.7629], ["O", 0.715, 0.0169, 0.4771], ["O", 0.0318, 0.5984, 0.5946], ["O", 0.2488, 0.8187, 0.3081], ["O", 0.5337, 0.8135, 0.682], ["O", 0.3706, 0.7762, 0.8816], ["Si", 0.2078, 0.2774, 0.5373], ["Si", 0.203, 0.5126, 0.4961], ["O", 0.2958, 0.3636, 0.5817], ["O", 0.9381, 0.9812, 0.4514], ["O", 0.6748, 0.9344, 0.2436], ["Si", 0.0912, 0.7527, 0.7878], ["O", 0.7906, 0.6665, 0.8772], ["O", 0.309, 0.2707, 0.5002], ["O", 0.3417, 0.0122, 0.3747], ["O", 0.8482, 0.6382, 0.3179], ["Si", 0.4717, 0.6349, 0.3286], ["O", 0.454, 0.9689, 0.8234], ["Sn", 0.6608, 0.0453, 0.5386], ["O", 0.4223, 0.2726, 0.6712], ["O", 0.1502, 0.874, 0.75], ["O", 0.433, 0.2585, 0.3453], ["O", 0.8071, 0.8226, 0.2778], ["Si", 0.2365, 0.9401, 0.3322], ["O", 0.8882, 0.899, 0.8298], ["O", 0.6918, 0.7268, 0.6498], ["Si", 0.3308, 0.8811, 0.8588], ["O", 0.6704, 0.3208, 0.671], ["O", 0.2518, 0.8072, 0.51], ["O", 0.3246, 0.3446, 0.7468], ["O", 0.1852, 0.7991, 0.8333], ["Si", 0.8156, 0.8208, 0.4533], ["O", 0.5423, 0.6078, 0.7201], ["Si", 0.9129, 0.6058, 0.5666], ["O", 0.6842, 0.557, 0.2465], ["O", 0.0869, 0.5514, 0.4898], ["O", 0.2001, 0.1038, 0.7135], ["O", 0.0722, 0.3231, 0.3318], ["Si", 0.0056, 0.0476, 0.8157], ["O", 0.3139, 0.9793, 0.8953], ["O", 0.8054, 0.8075, 0.5106], ["Si", 0.546, 0.9058, 0.2749], ["O", 0.4137, 0.5704, 0.6409], ["O", 0.9018, 0.3427, 0.2806], ["O", 0.1402, 0.363, 0.5172], ["O", 0.5767, 0.8116, 0.7709], ["O", 0.4643, 0.8264, 0.465], ["Sn", 0.6762, 0.4679, 0.8762], ["O", 0.6727, 0.8006, 0.4339], ["O", 0.4362, 0.2184, 0.4356], ["O", 0.4227, 0.878, 0.241], ["O", 0.014, 0.161, 0.8531], ["O", 0.6461, 0.3216, 0.9179], ["Si", 0.2112, 0.6457, 0.7267], ["O", 0.7977, 0.446, 0.8343], ["Si", 0.8299, 0.7382, 0.8268], ["O", 0.0912, 0.1244, 0.5474], ["O", 0.1459, 0.0513, 0.8044], ["O", 0.7874, 0.4542, 0.5584], ["O", 0.2333, 0.2521, 0.298], ["O", 0.6615, 0.2086, 0.5244], ["Si", 0.0714, 0.5369, 0.6378], ["Si", 0.5424, 0.6782, 0.6709], ["Si", 0.4479, 0.3316, 0.4718], ["O", 0.4708, 0.4648, 0.4443], ["Si", 0.2861, 0.4493, 0.77], ["Sn", 0.8544, 0.4583, 0.3178], ["O", 0.1573, 0.3799, 0.8038], ["O", 0.8362, 0.7162, 0.4221], ["O", 0.9148, 0.9824, 0.2092], ["Si", 0.3686, 0.4952, 0.415], ["Si", 0.2932, 0.2598, 0.6987], ["O", 0.6333, 0.2154, 0.797], ["O", 0.8184, 0.4107, 0.7456], ["Si", 0.2617, 0.7956, 0.253], ["O", 0.6895, 0.6678, 0.7971], ["O", 0.3815, 0.1004, 0.7675], ["O", 0.2794, 0.3674, 0.3815], ["O", 0.894, 0.2928, 0.8086], ["O", 0.4478, 0.6293, 0.3836], ["O", 0.8212, 0.0582, 0.5654], ["Si", 0.5048, 0.0761, 0.7814], ["O", 0.2203, 0.3175, 0.6662], ["O", 0.4526, 0.3035, 0.2544], ["Si", 0.5615, 0.6634, 0.7728], ["O", 0.6108, 0.964, 0.3922], ["Si", 0.6154, 0.3917, 0.2495], ["O", 0.1023, 0.7526, 0.437], ["Si", 0.7367, 0.6636, 0.29], ["O", 0.5542, 0.0171, 0.7387], ["Si", 0.3529, 0.2175, 0.2964], ["Si", 0.6128, 0.8991, 0.4414], ["O", 0.4858, 0.8907, 0.5536], ["Si", 0.0074, 0.251, 0.8091], ["O", 0.9394, 0.7133, 0.8003], ["O", 0.8999, 0.0986, 0.2856], ["Si", 0.5568, 0.3308, 0.6406], ["Si", 0.5058, 0.8597, 0.7322], ["O", 0.2658, 0.5152, 0.4464], ["O", 0.5858, 0.0339, 0.3085], ["O", 0.1805, 0.8461, 0.2204], ["O", 0.1528, 0.4657, 0.6186], ["Si", 0.2737, 0.434, 0.6269], ["O", 0.6711, 0.3592, 0.2965], ["O", 0.9817, 0.6902, 0.5202], ["O", 0.3335, 0.5118, 0.3066], ["O", 0.4209, 0.5566, 0.7989], ["O", 0.5719, 0.3738, 0.5068], ["O", 0.8169, 0.5835, 0.6825], ["O", 0.345, 0.7835, 0.7406], ["Si", 0.7485, 0.6246, 0.6401], ["O", 0.8138, 0.1881, 0.3536], ["Si", 0.2282, 0.3658, 0.3293], ["O", 0.501, 0.7749, 0.3067], ["O", 0.9346, 0.4346, 0.6656], ["O", 0.9545, 0.533, 0.3736], ["Si", 0.1041, 0.702, 0.4881], ["H", 0.1995, 0.9372, 0.2248], ["H", 0.1948, 0.5958, 0.2176], ["H", 0.951, 0.0669, 0.1929], ["H", 0.7416, 0.3683, 0.1942], ["H", 0.3935, 0.056, 0.9074], ["H", 0.3064, 0.7062, 0.9013], ["H", 0.7192, 0.3032, 0.9145], ["H", 0.4759, 0.4789, 0.8479]]}, "definitions": "The barrier for holes is the channel's valence edge less the insulator's, and that for electrons is the insulator's conduction edge less the channel's. By our own rule, the glass's valence edge passes over one filled level for every 20 anions, which in oxides usually puts it 0.2 to 0.7 eV under the highest, and with nitrogen can put it further. Its conduction edge passes over up to as many empty levels that are spread over fewer than ten atoms.", "notes_on_the_results": {"why_null": "Most of this design's stacks have no gap, so charge can cross their interfaces and pin the line-up. The mean barriers are left null, as are those of each stack with no gap."}, "run_times": ["r²SCAN and HSE06 on the channel in our DFT code, 2 runs (3 to 12 atoms): 10 to 58 s each on 16 vCPUs (AMD EPYC).", "melt, quench and vibrations of the glass with PET-MAD, 6 runs (117 atoms): 1,488 to 1,783 s each on 4 vCPUs (Intel Xeon).", "r²SCAN relaxation of the glass in our DFT code, 6 runs (117 atoms): 205 to 580 s each on 16 vCPUs (AMD EPYC, Intel Xeon).", "levels of the glass in our DFT code, once with HSE06 and twice with dielectric-dependent PBE0, 6 runs (117 atoms): 222 to 464 s each on 16 vCPUs (AMD EPYC).", "melt and quench of the film with PET-MAD, 16 runs (150 atoms): 1,483 to 2,950 s each on 4 vCPUs (AMD EPYC, Intel Xeon).", "relaxation of the sheet on the film with PET-MAD and D3, 16 runs (186 atoms): 388 to 868 s each on 4 vCPUs (AMD EPYC, Intel Xeon).", "r²SCAN+rVV10 relaxation of the stack in our DFT code, 16 runs (186 atoms): 90 to 1,015 s each on 16 vCPUs (AMD EPYC, Intel Xeon)."]}